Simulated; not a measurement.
{"formula": "Mn3Pd12Ga", "space_group": "P4/mmm", "property": "magnetic ground state among collinear orders", "method": {"name": "r²SCAN", "program": "dft", "known_error": "On metals of V to Ni other than oxides and halides in our tests, it told rightly whether a magnet has a net moment or is an antiferromagnet in 82 of 96, made strong magnets' net moments 14% too large on average, and gave moments to 13 of 22 that have no magnetic order. Its competing phases and elements may have used any of our builds. Put on one zero, their energies agreed within 0.13 meV per atom in nine of ten, but about one magnetic run in fifty ended in another state."}, "notes": ["The moments are spins alone, and a site's is that within a sphere whose radius is about 0.4 of its atom's shortest bond.", "A label such as Mn1 counts that element's sites, in the structure's order.", "Moments that are too large can reverse the polarisation's sign, as they do in iron.", "In our tests r²SCAN made most magnetic metals' net moments too large, a few by over half. A weak moment can be several times too large, and even a large one may not be real."], "caution": "Some of these results are doubtful; see the notes after them.", "structure": {"cell": {"a": 3.904, "c": 15.531}, "sites": [["Mn", "1a", 0, 0, 0], ["Mn", "2g", 0, 0, 0.2517], ["Pd", "1c", 0.5, 0.5, 0], ["Pd", "1d", 0.5, 0.5, 0.5], ["Pd", "2h", 0.5, 0.5, 0.2506], ["Pd", "4i", 0, 0.5, 0.1254], ["Pd", "4i", 0, 0.5, 0.3768], ["Ga", "1b", 0, 0, 0.5]], "relaxed_in": "r²SCAN", "starting_structure": "a calculated one from the Alexandria database"}, "values": {"magnetic_order": "ferromagnetic", "kind_of_order_is_decided_in_this_method": true, "net_moment_μB_per_formula_unit": 14.79, "magnetisation_T": 0.73, "site_moments_μB": {"Mn1": 4.18, "Mn2": 4.17, "Pd1": 0.26, "Pd2": 0.08, "Pd3": 0.21, "Pd4": 0.24, "Pd5": 0.13}, "spin_polarisation_at_fermi_level_percent": -25, "list_of_orders": [{"order": "parallel spins", "energy_meV_per_magnetic_atom": 0}, {"order": "spins opposed in none of the Mn1–Mn1 pairs at 3.90 Å, none of the Mn1–Mn2 pairs at 3.92 Å and all of the Mn2–Mn2 pairs at 7.75 Å", "energy_meV_per_magnetic_atom": 8.0}, {"order": "spins opposed in 1/4 of the Mn1–Mn1 pairs at 3.90 Å, none of the Mn1–Mn2 pairs at 3.92 Å and none of the Mn2–Mn2 pairs at 7.75 Å", "energy_meV_per_magnetic_atom": 12.9}, {"order": "spins opposed in all of the Mn1–Mn1 pairs at 3.90 Å, none of the Mn1–Mn2 pairs at 3.92 Å and none of the Mn2–Mn2 pairs at 7.75 Å", "energy_meV_per_magnetic_atom": 45}]}, "ground_state": {"method": "r²SCAN", "program": "dft", "energy_above_hull_meV_per_atom": 17}, "notes_on_the_results": {"notes": ["By their coarse meshes of k-points, the list's energies can be several meV off.", "The polarisation is averaged over about 0.1 eV, and is negative since it favours the minority spin.", "This is the lowest state found from 14 collinear starts. The list's distances and energies, per Mn, are from rougher runs with fewer k-points, on the structure relaxed from parallel spins. With the two compared states relaxed and with the full k-points, the best other state lies 4.9 meV per Mn higher. The list leaves out further states, from +27 up."]}}